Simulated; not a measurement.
{"formula": "SrMgBiI", "space_group": "R-3m", "property": "Bader charges", "method": {"name": "r²SCAN+rVV10, with Bader's analysis of the density", "program": "our DFT code", "known_error": "In our tests on over 100 crystals, our DFT code's and VASP's mean charges of an element differed by 0.01 e in the median, and by about 0.3 e at most, in perchlorates, where our DFT code's match a calculation with all the electrons."}, "notes": ["A Bader charge is not an oxidation state: in a salt it's usually smaller, and in an alloy it also counts how the atoms share the space.", "Our own script averages the atoms' charges, and gives any maximum of the density on a bond between two like atoms of a non-metal or metalloid to those atoms.", "The values leave out spin–orbit coupling.", "The remaining notes are on the crystal's structure and ground state.", "Without spin–orbit coupling, the gap in r²SCAN+rVV10 of a compound of Pb, Bi or Po can be far wider than the real one, as it is in PbTe and Bi₂Te₃.", "With spin–orbit coupling a gap in r²SCAN+rVV10 is usually too narrow, so it needn't be nearer the real one than the gap without."], "structure": {"cell": {"a": 4.785, "c": 44.535}, "sites": [["Sr", "6c", 0, 0, 0.0897], ["Mg", "6c", 0, 0, 0.311], ["Bi", "6c", 0, 0, 0.3774], ["I", "6c", 0, 0, 0.2039]], "relaxed_in": "r²SCAN+rVV10", "starting_structure": "a calculated one from the Alexandria database"}, "values": {"mean_charges_e": {"Sr": 1.49, "Mg": 1.52, "Bi": -2.23, "I": -0.78}, "mean_basin_volumes_Å3": {"Sr": 21.0, "Mg": 8.3, "Bi": 59.9, "I": 56.5}}, "ground_state": {"method": "r²SCAN+rVV10", "program": "our DFT code", "energy_above_hull_meV_per_atom": 9, "magnetic_order": "none"}, "run_times": {"this_property": ["Our DFT code, r²SCAN+rVV10 single point with Bader charges (8 atoms, 128 k-points): 30 s on 4 vCPUs (Intel Xeon)."]}}